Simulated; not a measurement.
{"material": "YIr₂ on AlN(000-1)", "family": "contacts to nitride semiconductors", "design": {"semiconductor": "AlN", "face": "(000-1)", "contact": "YIr2"}, "name": "YIr₂ on AlN(000-1)", "semiconductor": "AlN", "semiconductor_face": "(000-1)", "contact": "YIr2", "contact_structure": "relaxed from COD 2310885", "contact_space_group": "Fd-3m", "spin": "none, so any magnetic order is left out", "terminating_element": null, "segregated_element": null, "method": "Periodic cells of alternating semiconductor and contact, each with two interfaces and its own orientation of the contact, which takes the strain. The learned potential PET-MAD chose each cell's endings and arrangement. Our DFT code then relaxed all but the semiconductor's middle in r²SCAN (PAW, 480 eV). A barrier joins r²SCAN's Fermi level to the bulk's HSE06 band edges through the electrostatic potential in that middle, with spin–orbit coupling in the valence edge. It is the named face's, and the interface energy is the mean of that face's and the opposite one's. The interface energy is against the bulk semiconductor and the strained contact, whose strain energy is the learned potential's, at the chemical potentials given, which are in the middle of any range that is left free, and against the pure element for any added atoms. That with no reservoir has each cell at the potentials that favour it least, of those that the two crystals allow. A relaxation has settled once its forces are under 0.12 eV/Å and the next step promises under 0.03 eV, or once they are under 0.35 eV/Å and two steps have gained under 0.03 eV.", "check_against_measurements": {"summary": "This method failed its comparison with measurements on such contacts. Against published electron barriers of 13 contacts on GaN and AlN, it was 1.16 eV off (root mean square), though studies of n-type and p-type layers differ by more than that among themselves. Within one study, the difference between two contacts was 1.00 eV off, which is worse than the 0.42 eV of predicting none. AlGaN₂, BN, most compounds and interface energies are unchecked. That comparison came before the search was made to favour stoichiometric faces, and a rerun of most of its cases was still worse than predicting none. The calculated gaps of GaN and AlN are 3.15 and 5.61 eV, against a measured 3.43 (Liu et al., MRS Proceedings) and 6.02 (Physical Review B 82, 075208, 2010). So these values are this method's, and aren't known to be a real contact's.", "properties": {}}, "notes": ["with one cell, the barrier is that of the arrangement found, and another search could give a different one", "on this polar face the barrier is rough, as the potential's slope in the semiconductor's middle is followed in a straight line to the face", "every interface is clean and at 0 K; the search lets the outer 3 to 4 Å of each crystal mix, which for a reactive metal can take up most or all of the contact, as that may be only 11 Å thick", "the search is short and can miss the lowest arrangement, and the barriers have no image lowering or band bending", "the k-mesh is shifted to leave out the zone's centre, so states at a band's very edge aren't sampled; a negative barrier means that the Fermi level lies in the band, and its size is rough", "VASP supplied the band edges' small steps from the k-mesh to the true extrema, and the spin–orbit shift", "in choosing the cells, any more or less N than a stoichiometric face has was priced at whichever end of the semiconductor's range of chemical potentials favours it least", "the search could add or remove outer atoms, so the element that meets the contact needn't be the one that usually ends this face"], "electron_barrier_eV": 1.99, "hole_barrier_eV": 3.61, "hse06_band_gap_eV": 5.61, "interface_energy_J_per_m2": 1.68, "interface_energy_with_no_reservoir_J_per_m2": 2.32, "values_are": "means over the cells", "cells_without_a_result": 0, "barrier_standard_error_eV": 0.27, "barrier_standard_error_is": "from the 0.27 eV by which such a contact's cells usually scatter", "chemical_potentials_against_the_elements_eV": {"Al": -1.63, "N": -1.63, "Y": -1.33, "Ir": -0.66}, "cells": [{"contact_face": "(111)", "contact_strains_percent": [0.9, 0.9], "area_angstrom2": 25.1, "formula": "Al26Ir11N26Y7", "electron_barrier_eV": 1.99, "hole_barrier_eV": 3.61, "interface_energy_J_per_m2": 1.68, "rough_electron_barrier_at_the_opposite_face_eV": 3.01, "k_mesh": [6, 6, 1], "largest_force_eV_per_angstrom": 0.194, "relaxation_settled": true, "thickest_mixed_layer_angstrom": 0.0, "contact_atoms": 18, "contact_atoms_over_3.6_angstrom_from_the_semiconductors": 12, "structure_from_the_learned_potential": {"lattice_angstrom": [[4.659, 2.69, 0.0], [-4.659, 2.69, 0.0], [1.704, -0.99, 35.6]], "species": ["Y", "Ir", "Ir", "Ir", "Y", "Al", "Al", "N", "N", "Al", "Al", "Al", "N", "N", "N", "Al", "Al", "Al", "N", "N", "N", "Al", "Al", "Al", "N", "N", "N", "Al", "Al", "Al", "N", "N", "N", "Al", "Al", "Al", "N", "N", "N", "Al", "Al", "Al", "N", "N", "N", "Al", "Al", "Al", "N", "N", "N", "Al", "Al", "Al", "N", "N", "N", "Y", "Y", "Ir", "Ir", "Ir", "Y", "Ir", "Y", "Ir", "Ir", "Ir", "Y", "Ir"], "cartesian_positions_angstrom": [[1.488, 2.811, -14.38], [-0.784, 4.226, -12.86], [-0.742, 1.446, -12.844], [-3.076, 2.858, -12.419], [1.567, 2.869, -11.103], [-1.373, 2.605, -10.614], [-4.79, 2.608, -10.572], [-0.121, 3.636, -9.695], [-1.416, 0.958, -9.694], [-0.017, 3.584, -7.86], [-1.537, 0.9, -7.861], [1.554, 0.895, -7.252], [1.555, 2.725, -7.201], [-4.683, 2.666, -7.167], [-1.526, 2.667, -7.163], [-1.503, 2.661, -5.251], [-0.047, -0.03, -5.253], [1.554, 2.749, -5.264], [1.553, 0.9, -4.803], [-1.554, 0.894, -4.672], [0.003, 3.584, -4.672], [1.553, 0.897, -2.781], [-1.553, 0.897, -2.781], [0.0, 3.586, -2.781], [-1.553, 2.69, -2.193], [0.0, 0.0, -2.193], [1.553, 2.69, -2.193], [-1.553, 2.69, -0.294], [0.0, 0.0, -0.294], [1.553, 2.69, -0.294], [1.553, 0.897, 0.294], [-1.553, 0.897, 0.294], [0.0, 3.586, 0.294], [1.553, 0.897, 2.193], [-1.553, 0.897, 2.193], [0.0, 3.586, 2.193], [-1.553, 2.69, 2.781], [0.0, 0.0, 2.781], [1.553, 2.69, 2.781], [-1.552, 2.689, 4.673], [0.002, 0.0, 4.673], [1.554, 2.691, 4.673], [1.554, 0.898, 5.281], [-1.551, 0.895, 5.281], [-0.002, 3.586, 5.281], [-0.005, 3.586, 7.164], [1.555, 0.901, 7.164], [3.109, 3.583, 7.164], [-4.648, 2.687, 7.781], [-1.56, 2.682, 7.781], [1.55, 2.7, 7.781], [-4.597, 2.7, 9.655], [-1.573, 2.633, 9.654], [1.515, 2.738, 9.654], [-0.049, 3.565, 10.343], [-1.509, 0.864, 10.343], [1.559, 0.951, 10.343], [-1.552, 4.481, 11.902], [0.0, 1.793, 12.599], [2.31, 3.202, 14.241], [0.057, 4.467, 14.251], [-2.376, 3.094, 14.244], [0.001, 1.798, 15.886], [3.089, 1.796, 16.34], [-3.097, 1.799, 16.961], [-0.756, 3.155, 18.534], [-0.749, 0.45, 18.527], [1.562, 1.804, 18.555], [-3.022, 1.801, 20.149], [-0.011, 1.782, 20.734]]}, "structure_relaxed_in_r2scan": {"lattice_angstrom": [[4.659, 2.69, 0.0], [-4.659, 2.69, 0.0], [1.661, -0.998, 35.39]], "species": ["Y", "Ir", "Ir", "Ir", "Y", "Al", "Al", "N", "N", "Al", "Al", "Al", "N", "N", "N", "Al", "Al", "Al", "N", "N", "N", "Al", "Al", "Al", "N", "N", "N", "Al", "Al", "Al", "N", "N", "N", "Al", "Al", "Al", "N", "N", "N", "Al", "Al", "Al", "N", "N", "N", "Al", "Al", "Al", "N", "N", "N", "Al", "Al", "Al", "N", "N", "N", "Y", "Y", "Ir", "Ir", "Ir", "Y", "Ir", "Y", "Ir", "Ir", "Ir", "Y", "Ir"], "cartesian_positions_angstrom": [[1.528, 2.816, -14.178], [-0.728, 4.22, -12.693], [-0.691, 1.436, -12.677], [-3.03, 2.816, -12.439], [1.587, 2.777, -10.874], [-1.504, 2.686, -10.405], [-4.613, 2.718, -10.322], [-0.111, 3.671, -9.644], [-1.408, 0.985, -9.63], [-0.015, 3.59, -7.79], [-1.538, 0.906, -7.785], [1.552, 0.888, -7.748], [1.553, 2.69, -7.197], [-4.655, 2.688, -7.154], [-1.558, 2.692, -7.153], [-1.557, 2.692, -5.265], [0.004, 0.0, -5.265], [1.553, 2.687, -5.283], [1.552, 0.901, -4.665], [-1.555, 0.895, -4.679], [0.002, 3.584, -4.678], [1.553, 0.897, -2.781], [-1.553, 0.897, -2.781], [0.0, 3.586, -2.781], [-1.553, 2.69, -2.193], [0.0, 0.0, -2.193], [1.553, 2.69, -2.193], [-1.553, 2.69, -0.294], [0.0, 0.0, -0.294], [1.553, 2.69, -0.294], [1.553, 0.897, 0.294], [-1.553, 0.897, 0.294], [0.0, 3.586, 0.294], [1.553, 0.897, 2.193], [-1.553, 0.897, 2.193], [0.0, 3.586, 2.193], [-1.553, 2.69, 2.781], [0.0, 0.0, 2.781], [1.553, 2.69, 2.781], [-1.552, 2.69, 4.678], [-0.001, 0.0, 4.678], [1.553, 2.689, 4.678], [1.553, 0.897, 5.272], [-1.553, 0.896, 5.273], [-0.001, 3.587, 5.272], [-0.005, 3.587, 7.17], [1.555, 0.9, 7.17], [3.107, 3.582, 7.171], [-4.65, 2.689, 7.762], [-1.559, 2.682, 7.762], [1.548, 2.698, 7.761], [-4.6, 2.698, 9.658], [-1.576, 2.634, 9.658], [1.515, 2.737, 9.656], [-0.054, 3.566, 10.297], [-1.51, 0.86, 10.295], [1.561, 0.953, 10.297], [-1.555, 4.487, 11.911], [0.009, 1.8, 12.663], [2.351, 3.213, 14.246], [0.07, 4.456, 14.219], [-2.366, 3.108, 14.25], [0.029, 1.805, 15.916], [3.131, 1.804, 16.329], [-3.066, 1.807, 16.953], [-0.72, 3.169, 18.522], [-0.726, 0.447, 18.522], [1.613, 1.805, 18.534], [-3.026, 1.807, 20.132], [0.027, 1.802, 20.668]]}}], "notes_on_the_results": {"notes": ["the search could add or remove atoms at the chemical potentials given, as if from a reservoir, and the interface energy includes what that gained; had the two crystals been their only source, with pure elements left over, the same cells would give 2.32 J/m², or less if those elements reacted in turn"]}, "run_times": ["structure search with the learned potential PET-MAD (70 atoms): 743 s on 16 vCPUs (Intel Xeon).", "r²SCAN relaxation in our DFT code (70 atoms): 145 s on 16 vCPUs (AMD EPYC).", "r²SCAN single point in our DFT code (70 atoms): 197 s on 16 vCPUs (Intel Xeon)."]}